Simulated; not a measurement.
{"formula": "NaInTe2", "space_group": "I4/mcm", "property": "infrared spectrum", "method": {"name": "r²SCAN+rVV10, from the harmonic vibrations at Γ and the Born charges, with the response to a field in r²SCAN", "program": "dft", "known_error": "In our tests of r²SCAN on 200 measured infrared and Raman lines of 41 crystals, half of the frequencies were within 1.6% and nine in ten within 7%, soft ones worst, but no intensity was compared with a measurement."}, "notes": ["Only a few kinds of bond are examined in naming a mode's motion, so it may also stretch others.", "The lines are at their harmonic, transverse frequencies. Stability away from Γ wasn't calculated. Intensities are areas, averaged over directions and for a mole of the formula as it's written. A relative one has the largest as 100, and is null where symmetry forbids the line. Brackets give the direction of the field that is absorbed. Only the main shares of the kinetic energy are given.", "The values leave out spin–orbit coupling.", "The remaining notes are on the crystal's structure and ground state.", "Without spin–orbit coupling, a narrow gap in r²SCAN+rVV10 of a compound of Sb, Te, Hg or Tl can be too wide as well as too narrow."], "caution": "The crystal's structure or ground state is in some doubt; see the notes after the results.", "structure": {"cell": {"a": 8.279, "c": 7.198}, "sites": [["Na", "4a", 0, 0, 0.25], ["In", "4b", 0, 0.5, 0.25], ["Te", "8h", 0.1855, 0.6855, 0]], "relaxed_in": "r²SCAN+rVV10", "starting_structure": "a measured one from the Crystallography Open Database"}, "values": {"infrared_active_lines": 5, "strongest_line_cm-1": 90, "its_intensity_km_per_mol": 283, "total_intensity_km_per_mol": 724, "highest_polar_longitudinal_frequency_cm-1": 183, "lines": [{"frequency_cm-1": 48, "symmetry": "A2u (∥ c)", "relative_intensity": 21, "raman_active": false, "kinetic_energy": "Na 94%"}, {"frequency_cm-1": 51, "symmetry": "Eg", "relative_intensity": null, "raman_active": true, "kinetic_energy": "In 52%, Te 47%"}, {"frequency_cm-1": 59, "symmetry": "B1g", "relative_intensity": null, "raman_active": true, "kinetic_energy": "Te 100%"}, {"frequency_cm-1": 65, "symmetry": "A2g", "relative_intensity": null, "raman_active": false, "kinetic_energy": "Te 100%"}, {"frequency_cm-1": 66, "symmetry": "Eu (⊥ c)", "relative_intensity": 4, "raman_active": false, "kinetic_energy": "Te 55%, Na 28%, In 17%"}, {"frequency_cm-1": 68, "symmetry": "Eg", "relative_intensity": null, "raman_active": true, "kinetic_energy": "Na 98%"}, {"frequency_cm-1": 90, "symmetry": "Eu (⊥ c)", "relative_intensity": 100, "raman_active": false, "kinetic_energy": "Na 65%, Te 31%"}, {"frequency_cm-1": 91, "symmetry": "B2g", "relative_intensity": null, "raman_active": true, "kinetic_energy": "Te 58%, In 42%"}, {"frequency_cm-1": 105, "symmetry": "B1u", "relative_intensity": null, "raman_active": false, "kinetic_energy": "Te 100%"}, {"frequency_cm-1": 127, "symmetry": "A2g", "relative_intensity": null, "raman_active": false, "kinetic_energy": "Na 100%"}, {"frequency_cm-1": 132, "symmetry": "A1g", "relative_intensity": null, "raman_active": true, "kinetic_energy": "Te 100%", "motion": "stretches In–Te"}, {"frequency_cm-1": 142, "symmetry": "Eg", "relative_intensity": null, "raman_active": true, "kinetic_energy": "Te 51%, In 48%", "motion": "stretches In–Te"}, {"frequency_cm-1": 146, "symmetry": "A2u (∥ c)", "relative_intensity": 79, "raman_active": false, "kinetic_energy": "In 69%, Te 31%", "motion": "stretches In–Te"}, {"frequency_cm-1": 165, "symmetry": "Eu (⊥ c)", "relative_intensity": 52, "raman_active": false, "kinetic_energy": "In 51%, Te 49%", "motion": "stretches In–Te"}, {"frequency_cm-1": 194, "symmetry": "B2g", "relative_intensity": null, "raman_active": true, "kinetic_energy": "In 58%, Te 42%", "motion": "stretches In–Te"}]}, "ground_state": {"method": "r²SCAN+rVV10", "program": "dft", "energy_above_hull_meV_per_atom": 0, "magnetic_order": "none"}, "notes_on_the_results": {"notes": ["By symmetry, the optical modes are A1g + B1g + 2B2g + 3Eg, seen in Raman spectra alone; 2A2u + 3Eu, seen in infrared spectra alone; and 2A2g + B1u, seen in neither.", "The Born charges, as means over directions and each element's atoms, are 1.44 for Na, 2.94 for In and −2.19 for Te. A line's dipole needn't follow from the mean Born charges, since their principal values run from 2.49 to 3.84 for In and from −2.52 to −1.74 for Te.", "The remaining notes are on the crystal's structure and ground state.", "Only estimates put some other structures of this formula higher, so one may still be lower. They rest partly on a stored DFT result in the DFT code's r²SCAN, shifted by a fit to the scale of the DFT code's r²SCAN+rVV10, and partly on a structure that a learned potential relaxed, and DFT didn't."]}, "run_times": {"this_property": ["r²SCAN+rVV10 finite-difference Γ-point phonons with their ground state (8 atoms, 5×5×5 k-mesh): 24 s on 16 vCPUs (AMD EPYC).", "r²SCAN DFPT permittivity and Born charges with their ground state (8 atoms, 5×5×5 k-mesh, further k-points of its own for the field's response): 35 s on 16 vCPUs (AMD EPYC).", "Together these used 16 vCPU-minutes."]}}